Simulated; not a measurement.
{"formula": "Ba2Cu2FeF11", "space_group": "P3_2", "property": "relaxed structure and formation energy", "method": {"name": "r²SCAN+U (U = 3 eV on Cu and 2.5 eV on Fe)", "program": "dft", "known_error": "On oxides, oxysalts and halides of mono- and divalent Cu in our tests, each left out of the fit of its elements' energies, it missed measured formation enthalpies by 0.02 eV per atom on average. Its competing phases and elements may have used any of our builds. Put on one zero, their energies agreed within 0.13 meV per atom in nine of ten, but about one magnetic run in fifty ended in another state."}, "notes": ["A learned potential took the relaxation's first steps, and DFT finished it. No distortion of lower symmetry was looked for, except any that an order of spins or orbitals brings, so the crystal may be unstable against one.", "The hull is built from a list of measured and predicted phases of these elements, in the same method. Most of those were relaxed by a learned potential and then loosely by DFT, which in a few left the potential's cell as it was.", "The energies of the metals with a U, and of O₂, F₂ and Cl₂, each have a shift that is fitted to measured formation enthalpies.", "In our tests on fluorides of Cr and Co, the method favoured the metal's higher valence by about 0.2 eV per metal atom, which bears on the energy above the hull.", "A label such as Ba1 counts that element's sites, in the structure's order.", "The formation energy is relative to bcc Ba, Cu's fitted energy, Fe's fitted energy and F₂'s fitted energy.", "Our list of phases has no other structure of this formula, so none was compared.", "Its gap is called direct or indirect in the zone of the magnetic cell, which is twice as large as the crystal's primitive cell and folds its bands.", "In our tests on five chlorides and bromides, the gap in r²SCAN with a U was up to 1.5 eV too narrow. We have tested no fluoride, whose gap may be several eV too narrow.", "r²SCAN+U can choose the wrong magnetic order, or give one to a crystal that really has none.", "Where Cu is beyond divalent, the gap and the moments can be false: r²SCAN with a U gave both to LaCuO₃, whose films are paramagnetic metals (Wang et al., arXiv:2504.07369, 2025)."], "caution": "Some of these results are doubtful; see the notes after them.", "values": {"formation_energy_eV_per_atom": -2.975, "energy_above_hull_meV_per_atom": 2, "band_gap_eV": 3.38, "gap_is_direct": true, "least_direct_gap_eV": 3.38, "density_g_per_cm3": 4.96, "volume_Å3_per_atom": 13.95, "magnetic_order": "antiferromagnetic", "kind_of_order_is_decided_in_this_method": false, "net_moment_μB_per_formula_unit": 0.0, "dimensions_of_bonding": 3, "is_polar": true, "nearest_neighbours_Å": {"Cu–F": 1.88, "Fe–F": 1.89, "Ba–F": 2.65}, "neighbours": {"Ba1": "10 F at 2.65 to 3.08 Å [3 more F at 3.53 to 3.59 Å]", "Ba2": "12 F at 2.67 to 3.23 Å", "Cu1": "6 F (4 at 1.88 to 1.94, 1 at 2.20 and 1 at 2.61 Å)", "Cu2": "6 F (4 at 1.88 to 1.98 and 2 at 2.28 to 2.30 Å)", "Fe": "6 F at 1.89 to 1.97 Å [FeF₆ octahedron, angles 83 to 102°]", "F1": "1 Fe at 1.89 Å and 2 Ba at 2.66 and 2.93 Å", "F2": "1 Cu at 1.88 Å and 2 Ba at 2.77 and 2.81 Å", "F3": "1 Fe at 1.92 Å, 1 Cu at 2.61 Å and 2 Ba at 2.67 and 3.08 Å", "F4": "2 Cu at 1.88 and 1.96 Å (126° apart) and 1 Ba at 2.90 Å", "F5": "1 Fe at 1.93 Å, 2 Cu at 2.20 and 2.30 Å and 1 Ba at 2.76 Å", "F6": "1 Fe at 1.94 Å, 1 Cu at 2.28 Å (Fe–F–Cu 117°) and 2 Ba at 2.65 and 2.78 Å", "F7": "1 Cu at 1.94 Å, 1 Fe at 1.97 Å (Cu–F–Fe 113°) and 1 Ba at 3.23 Å", "F8 and F11": "1 Cu at 1.89 to 1.90 Å and 3 Ba at 2.76 to 3.05 Å", "F9": "1 Fe at 1.95 Å and 3 Ba (1 at 2.74, 1 at 2.81 and 1 at 3.04 Å)", "F10": "2 Cu at 1.93 and 1.98 Å (107° apart) and 2 Ba at 2.84 and 2.85 Å"}, "shortest_distances_of_other_pairs_Å": {"Cu–Cu": 3.14, "Cu–Fe": 3.26, "Ba–Cu": 3.67, "Ba–Fe": 3.76}, "lowest_mixture_of_other_formulas": [{"formula": "Ba7CuFe6F34", "space_group": "C2/m", "share_of_atoms": 0.5, "formation_energy_eV_per_atom": -3.323, "structure_is_from": "the Materials Project"}, {"formula": "Ba2Cu5F14", "space_group": "C2/c", "share_of_atoms": 0.301, "formation_energy_eV_per_atom": -2.567, "structure_is_from": "the Materials Project"}, {"formula": "Ba6Cu11F34", "space_group": "P-1", "share_of_atoms": 0.199, "formation_energy_eV_per_atom": -2.725, "structure_is_from": "the Materials Project"}], "energy_above_that_mixture_meV_per_atom": 2}, "structure": {"cell": {"a": 7.421, "c": 14.041}, "sites": [["Ba", "3a", -0.0019, 0.1656, 0], ["Ba", "3a", 0.5233, 0.2088, 0.8075], ["Cu", "3a", 0.0952, 0.4564, 0.755], ["Cu", "3a", 0.3275, 0.3102, 0.5853], ["Fe", "3a", 0.1681, 0.5088, 0.2689], ["F", "3a", 0.0309, 0.3929, 0.1523], ["F", "3a", 0.0481, 0.176, 0.5454], ["F", "3a", 0.0594, 0.6068, 0.593], ["F", "3a", 0.0819, 0.746, 0.05], ["F", "3a", 0.2011, 0.5386, 0.9031], ["F", "3a", 0.2442, 0.006, 0.6599], ["F", "3a", 0.2646, 0.5918, 0.401], ["F", "3a", 0.3044, 0.1159, 0.1272], ["F", "3a", 0.4163, 0.3722, 0.9636], ["F", "3a", 0.4275, 0.3473, 0.4523], ["F", "3a", 0.5908, 0.1949, 0.2946]], "relaxed_in": "r²SCAN+U (U = 3 eV on Cu and 2.5 eV on Fe)", "before_relaxation": {"source": "a guess, made by putting other elements into another crystal's structure, and relaxing or resizing it with learned potentials", "space_group": "P3_2", "cell": {"a": 7.445, "c": 14.318}, "sites": [["Ba", "3a", 0.0042, 0.1669, 0], ["Ba", "3a", 0.5295, 0.2158, 0.8001], ["Cu", "3a", 0.0993, 0.4584, 0.7522], ["Cu", "3a", 0.3263, 0.319, 0.5817], ["Fe", "3a", 0.1661, 0.5032, 0.264], ["F", "3a", 0.0242, 0.3924, 0.1492], ["F", "3a", 0.0417, 0.1747, 0.5451], ["F", "3a", 0.058, 0.6091, 0.583], ["F", "3a", 0.0845, 0.7478, 0.0416], ["F", "3a", 0.2081, 0.5376, 0.8962], ["F", "3a", 0.2427, 0.0057, 0.6564], ["F", "3a", 0.2694, 0.5974, 0.3926], ["F", "3a", 0.3118, 0.1187, 0.1189], ["F", "3a", 0.4204, 0.3767, 0.9624], ["F", "3a", 0.423, 0.3504, 0.4533], ["F", "3a", 0.5807, 0.1883, 0.2921]]}}, "notes_on_the_results": {"notes": ["Through its 10 F, Ba1 shares faces with 2 Ba, edges with 2 Ba, 4 Cu and 2 Fe, and corners with 3 Ba, 2 Cu and 1 Fe. Through its 12 F, Ba2 shares faces with 2 Ba, 1 Cu and 1 Fe, edges with 4 Ba, 2 Cu and 1 Fe, and corners with 1 Ba, 4 Cu and 1 Fe. Through its 6 F, Cu1 shares edges with 3 Ba, 1 Cu and 1 Fe, and corners with 4 Ba, 1 Cu (Cu–F–Cu 126°) and 1 Fe. Through its 6 F, Cu2 shares a face with 1 Ba, edges with 3 Ba and 1 Cu, and corners with 2 Ba, 1 Cu (Cu–F–Cu 126°) and 2 Fe. Through its 6 F, Fe shares a face with 1 Ba, edges with 3 Ba and 1 Cu, and corners with 2 Ba and 3 Cu.", "The relaxed crystal is itself among the listed phases, one built by analogy with a form of Ba₂Cu₂AlF₁₁.", "The magnetic order is undecided, since the lowest states are too close to rank with confidence.", "Occupations of the d shells' natural orbitals, out of 1 for each spin, with U = 3 eV on Cu and 2.5 eV on Fe: Cu1, majority 1.00 × 2, 0.99 × 3 and minority 1.00 × 2, 0.99 × 2, 0.23; Cu2, majority 1.00 × 2, 0.99 × 3 and minority 1.00 × 3, 0.99, 0.22; Fe, majority 0.99 × 5 and minority 0.21, 0.20, 0.08 × 3.", "The electrons with a U may settle in several states, and this is the lowest that a search found in this cell."]}, "run_times": {"relaxation_and_ground_state": ["The learned potential PET-OMat, first guess at the structure, which DFT may not use (48 atoms): 11 s on 4 vCPUs (AMD EPYC).", "r²SCAN+U single point, 25 runs (spin-polarised): from 16 s (48 atoms, 18 k-points) to 2.4 min (96 atoms, 36 k-points) on 16 vCPUs (AMD EPYC), summing to 25 min.", "r²SCAN+U single point (48 atoms, 18 k-points, light settings): 36 s on 4 vCPUs (AMD EPYC).", "r²SCAN+U search for the lowest filling of the orbitals (48 atoms, 4 k-points, spin-polarised, light settings): 6.1 min on 4 vCPUs (AMD EPYC).", "r²SCAN+U search for the lowest filling of the orbitals (96 atoms, 4 k-points, spin-polarised, light settings): 69 s on 16 vCPUs (AMD EPYC).", "r²SCAN+U relaxation, 2 runs (spin-polarised): 53 s (48 atoms, 18 k-points, 6 steps) and 67 s (96 atoms, 9 k-points, 5 steps) on 16 vCPUs (AMD EPYC).", "r²SCAN+U single point with band energies, 2 runs (96 atoms, 36 k-points, spin-polarised): 3.4 min (bands at 17 k-points) and 5.7 min (bands at 33 k-points) on 16 vCPUs (AMD EPYC).", "Together these used 10 vCPU-hours."]}}